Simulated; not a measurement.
{"formula": "Hf2Pd9Te", "space_group": "P4/mmm", "property": "plasma frequency and Fermi velocity", "method": {"name": "r²SCAN", "program": "The DFT code and BoltzTraP2 26.3.1", "known_error": "In our tests on 28 metals, its plasma frequencies missed the measured ones by 13% in the median and were mostly too high, most of all in the magnets Fe and FeSn, at 1.7 and 2.6 times the measured."}, "notes": ["BoltzTraP2 interpolated the bands from 270 irreducible k-points. The sums over the Fermi surface are at 300 K, without spin–orbit coupling. The plasma frequency is Drude's, unscreened. All electrons are taken to have one mean free path λ, which isn't calculated. Correlations that make electrons heavier are left out."], "structure": {"cell": {"a": 3.992, "c": 12.186}, "sites": [["Hf", "2g", 0, 0, 0.3353], ["Pd", "1c", 0.5, 0.5, 0], ["Pd", "2e", 0, 0.5, 0.5], ["Pd", "2h", 0.5, 0.5, 0.339], ["Pd", "4i", 0, 0.5, 0.1791], ["Te", "1a", 0, 0, 0]], "relaxed_in": "r²SCAN", "starting_structure": "a calculated one from the Alexandria database"}, "values": {"plasma_frequency_eV": 3.17, "rms_fermi_velocity_1e5_m_per_s": 3.47, "resistivity_times_mean_free_path_1e-16_ohm_m2": 21.0, "lowest_plasma_frequency_eV": 1.95, "highest_plasma_frequency_eV": 3.63, "resistivity_times_mean_free_path_along_best_axis_1e-16_ohm_m2": 16.2, "resistivity_times_mean_free_path_along_worst_axis_1e-16_ohm_m2": 50.6}, "ground_state": {"method": "r²SCAN", "program": "dft", "energy_above_hull_meV_per_atom": 26, "magnetic_order": "none"}, "notes_on_the_results": {"notes": ["The plasma frequency is 3.63 eV in the ab plane and 1.95 along c, with a root mean square of 3.17. On their own k-mesh, these sums have 0.52 states per eV and atom at the Fermi level.", "The resistivity times λ is 16.2 × 10⁻¹⁶ Ω m² in the ab plane and 50.6 along c, with a harmonic mean of 21.0."]}, "run_times": {"this_property": ["r²SCAN single point with band energies (12 atoms, 256 k-points, bands at 50 k-points): 39 s on 4 vCPUs (Intel Xeon).", "r²SCAN single point with band energies, 4 runs (12 atoms, 256 k-points): from 9 s (bands at 126 k-points) to 43 s (bands at 320 k-points) on 16 vCPUs, summing to 1.9 min.", "BoltzTraP2, band interpolation and Boltzmann transport, 3 runs (12 atoms, 7 bands): from 3 s (126 irreducible k-points) to 4 s (270 irreducible k-points) on 4 vCPUs (Intel Xeon), summing to 11 s.", "Together these used 33 vCPU-minutes."]}}